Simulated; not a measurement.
{"formula": "Sr5YSe6", "space_group": "C2/m", "property": "surface energy and work function", "of": {"face": "(1 3 1)", "termination": "Se, with Sr5YSe4 at 0.12 Å beneath it as cut"}, "method": {"name": "r²SCAN+rVV10 on a slab", "program": "dft", "known_error": "In our r²SCAN tests, work functions were 0.2 eV too low on average and up to 0.7 (37 faces of 16 crystals), and five elements' mean surface energies within 21% of measurement; compounds' are untested."}, "notes": ["The surface stress is rough: in our test on one face of a metal, it went from 0.8 to 1.9 N/m with the mesh and the thickness.", "The cut breaks 8.9 Sr–Se (3.06 to 3.16 Å) and 1.8 Y–Se (2.94 Å) bonds per nm², for the two new faces together.", "The slab is bare and stoichiometric. A learned potential (PET-OMat) chose its cut and starting positions, from which r²SCAN+rVV10 relaxed it. A reconstruction may have been missed, and no other thickness was tried."], "caution": "Some of these results are doubtful; see the notes after them.", "structure": {"cell": {"a": 7.519, "b": 13.007, "c": 7.511, "beta": 109.51}, "sites": [["Sr", "2a", 0, 0, 0], ["Sr", "4g", 0, 0.3302, 0], ["Sr", "4h", 0, 0.166, 0.5], ["Y", "2d", 0, 0.5, 0.5], ["Se", "4i", 0.2624, 0, 0.7423], ["Se", "8j", 0.2399, 0.3403, 0.7409]], "relaxed_in": "r²SCAN+rVV10", "starting_structure": "a calculated one from the Alexandria database", "slab": {"atoms": 48, "thickness_A": 12.3, "surface_cell": {"a": 9.69, "b": 12.28, "gamma": 71.6}}}, "values": {"surface_energy_J_per_m2": 0.56, "work_function_eV": 1.93, "tensile_surface_stress_averaged_over_directions_N_per_m": 0.8, "outer_atoms_move_out_from_slab_middle_A": {"Se": -0.01}}, "ground_state": {"method": "r²SCAN+rVV10", "program": "dft", "energy_above_hull_meV_per_atom": 24, "magnetic_order": "none"}, "notes_on_the_results": {"notes": ["Those differ slightly, which adds to the error of any difference between the runs, and can by itself fail a check.", "The remaining notes are on the crystal's structure and ground state.", "The ground state's Fermi level lies about 0.7 eV above a gap of about 2.3 eV, with 1 electron between them for every 12 atoms."]}, "run_times": {"this_property": ["The learned potential PET-OMat, first guess at the structure, which DFT may not use (12 atoms): 8 s on 4 vCPUs (AMD EPYC).", "The learned potential PET-OMat, screening and relaxations of candidate slabs, 3 runs (at most 112 atoms): from 27 s (1 face) to 2.9 min (17 faces) on 16 vCPUs (AMD EPYC), summing to 4.2 min.", "r²SCAN+rVV10 relaxation in a fixed cell, 3 runs (cell with vacuum, 5 steps): from 18 s (24 atoms, 25 k-points) to 2.5 min (48 atoms, 12 k-points) on 16 vCPUs, summing to 3.5 min.", "r²SCAN+rVV10 single point, 5 runs: from 71 s (48 atoms, 35 k-points, cell with vacuum) to 2.1 min (48 atoms, 30 k-points, cell with vacuum) on 16 vCPUs, summing to 8.0 min.", "r²SCAN+rVV10 single point (24 atoms, 64 k-points, cell with vacuum): 2.7 min on 16 vCPUs (Intel Xeon).", "Together these used 4.9 vCPU-hours.", "These runs were for 3 cuts of its faces together."]}}